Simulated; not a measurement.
{"formula": "NbSe2", "space_group": "P6_3/mmc", "property": "phonon spectrum", "method": {"name": "harmonic phonons by finite displacements in r²SCAN+rVV10", "program": "The DFT code for the forces and phonopy 4.13 for the interpolation, with our own scripts for the force constants and sums", "known_error": "In our tests on crystals that r²SCAN makes magnetic metals, the highest optical frequency at Γ, without any longitudinal shift, was typically 4% from the measured one and at worst 19% (12 crystals), but it gave a stable ferromagnet (hcp Co) a large imaginary mode in two programs."}, "notes": ["The force constants are from frozen waves at 4 distinct wavevectors, on a superlattice that is at least 6 Å across. The softest waves were calculated again with more k-points.", "The electrons are smeared by 0.15 eV, which weakens any anomaly that comes from the Fermi surface.", "The sums over the modes are given whether or not the crystal survives to each temperature, and leave out anharmonicity, thermal expansion, the electrons' part and the spins' part.", "The k-points can move a metal's low modes far: in our tests a denser mesh raised one by half in one metal, and made a large imaginary one real in another.", "The spectrum is that of this magnetic state, and weak moments that the real metal lacks could hide an instability.", "An instability that the Fermi surface causes between the calculated wavevectors could be missed, as could a weak one to a uniform strain.", "The Debye temperature is that of a Debye spectrum with the same mean frequency, and can lie far from the usual one, which rests on the sound waves.", "The dispersion's lines are in the reciprocal axes of the conventional cell, and run from Γ up to the wave that doubles the primitive cell. A point with * is interpolated, which is least sure for the lowest branches, and can make a real mode imaginary. On a superlattice under 10 Å across, a low mode with * can be off by half or more, as one was in our test of HfVGe.", "The remaining notes are on the crystal's structure and ground state.", "r²SCAN+rVV10 can give a metal moments that are too large, or that the real one lacks, and can choose the wrong order."], "caution": "Some of these results are doubtful; see the notes after them.", "values": {"has_imaginary_modes": false, "highest_frequency_cm-1": 302, "optical_frequencies_at_gamma_cm-1": [25, 25, 44, 130, 130, 133, 133, 224, 232, 238, 238, 238, 238, 292, 302], "frequencies_at_zone_boundary_cm-1": {"A": [17, 17, 17, 17, 30, 30, 131, 131, 131, 131, 228, 228, 238, 238, 238, 238, 297, 297], "M": [102, 104, 106, 112, 157, 158, 159, 159, 182, 184, 197, 197, 231, 232, 234, 235, 276, 278], "L": [104, 104, 108, 108, 158, 158, 159, 159, 183, 183, 197, 197, 232, 232, 235, 235, 277, 277]}, "dispersion_cm-1": {"(ζ, 0, 0)": {"ζ = 0": [0, 0, 0, 25, 25, 44, 130, 130, 133, 133, 224, 233, 238, 238, 238, 238, 292, 302], "ζ = 1/8*": [31, 38, 45, 48, 65, 68, 134, 137, 142, 143, 213, 218, 237, 237, 249, 252, 285, 294], "ζ = 1/4*": [62, 69, 71, 75, 117, 121, 144, 146, 161, 165, 201, 203, 235, 236, 263, 266, 266, 273], "ζ = 3/8*": [89, 94, 98, 98, 148, 153, 154, 155, 176, 182, 193, 197, 232, 233, 244, 247, 273, 275], "ζ = 1/2": [102, 104, 106, 112, 157, 158, 159, 159, 182, 184, 197, 197, 231, 232, 234, 235, 276, 278]}, "(ζ, ζ, 0)": {"ζ = 0": [0, 0, 0, 25, 25, 44, 130, 130, 133, 133, 224, 233, 238, 238, 238, 238, 292, 302], "ζ = 1/6*": [73, 74, 90, 91, 124, 128, 151, 152, 165, 170, 197, 198, 237, 237, 258, 264, 265, 268], "ζ = 1/4*": [102, 103, 128, 129, 143, 147, 166, 167, 174, 182, 187, 189, 234, 236, 241, 241, 272, 273], "ζ = 1/3*": [112, 115, 144, 144, 153, 153, 172, 172, 177, 179, 180, 180, 224, 225, 245, 245, 272, 272], "ζ = 1/2": [102, 104, 106, 112, 157, 158, 159, 159, 182, 184, 197, 197, 231, 232, 234, 235, 276, 278]}, "(0, 0, ζ)": {"ζ = 0": [0, 0, 0, 25, 25, 44, 130, 130, 133, 133, 224, 233, 238, 238, 238, 238, 292, 302], "ζ = 1/8*": [5, 5, 8, 24, 24, 43, 130, 130, 133, 133, 224, 232, 238, 238, 238, 238, 292, 301], "ζ = 1/4*": [9, 9, 16, 23, 23, 40, 130, 130, 132, 132, 225, 231, 238, 238, 238, 238, 293, 300], "ζ = 3/8*": [13, 13, 20, 20, 24, 36, 131, 131, 132, 132, 226, 230, 238, 238, 238, 238, 295, 299], "ζ = 1/2": [17, 17, 17, 17, 30, 30, 131, 131, 131, 131, 228, 228, 238, 238, 238, 238, 297, 297]}}, "density_of_states": {"bin_width_cm-1": 20, "percent_of_modes": [0, 1, 3, 4, 6, 9, 6, 15, 10, 11, 3, 14, 7, 11, 1, 0]}, "mean_frequency_cm-1": 177, "mean_frequency_by_element_cm-1": {"Nb": 196, "Se": 167}, "debye_temperature_of_the_mean_frequency_K": 339, "widest_gap_cm-1": 0, "zero_point_energy_meV_per_atom": 32.9, "vibrational_free_energy_meV_per_atom": {"50 K": 32, "100 K": 29, "200 K": 12, "298 K": -16, "600 K": -146, "1000 K": -376}, "vibrational_entropy_J_per_K_mol_atoms": {"50 K": 2.8, "100 K": 10.0, "200 K": 23.0, "298 K": 32.0, "600 K": 48.8, "1000 K": 61.4}, "isochoric_heat_capacity_J_per_K_mol_atoms": {"50 K": 6.1, "100 K": 15.0, "200 K": 21.6, "298 K": 23.3, "600 K": 24.5, "1000 K": 24.8}, "isochoric_specific_heat_at_298_K_J_per_g_K": 0.279, "mean_on_site_force_constant_N_per_m": {"Nb": 242, "Se": 146}, "rms_displacement_along_one_axis_at_298_K_Å": {"Nb": 0.077, "Se": 0.084}, "rms_displacement_along_one_axis_at_0_K_Å": {"Nb": 0.035, "Se": 0.039}, "rms_displacement_by_axis_at_298_K_Å": {"Nb": {"c": 0.089, "perpendicular to c": 0.071}, "Se": {"c": 0.084, "perpendicular to c": 0.083}}}, "measured": ["Measured: Debye temperature 210 K.", "Measured: Debye temperature 224 K (layered hexagonal, single crystal, calorimetric, specific heat).", "Measured: heat capacity 73.52 J/(mol K) (298.15 K).", "Measured: standard entropy 103.5 J/(mol K) (298.15 K)."], "structure": {"cell": {"a": 3.475, "c": 12.811}, "sites": [["Nb", "2b", 0, 0, 0.25], ["Se", "4f", "1/3", "2/3", 0.12]], "relaxed_in": "r²SCAN+rVV10", "starting_structure": "a measured one from the Crystallography Open Database"}, "ground_state": {"method": "r²SCAN+rVV10", "program": "dft", "energy_above_hull_meV_per_atom": 0, "magnetic_order": "ferromagnetic", "kind_of_order_is_decided_in_this_method": false}, "notes_on_the_results": {"notes": ["The zone's boundary is listed only where a wave doubles the cell. The softest mode there has 63% of its kinetic energy on Se and 37% on Nb, and moves the atoms mostly perpendicular to c.", "The spectrum has no gap wider than 6 cm⁻¹.", "The displacements are rough, since they rest on long waves that slide layers, chains or molecules past one another.", "The forces are those of its calculated ferromagnetic order at 0 K.", "The remaining notes are on the crystal's structure and ground state.", "The magnetic order is undecided, since the lowest states are too close to rank with confidence.", "The gap depends on the order: in r²SCAN+rVV10 and on the same k-points, another state, with opposed spins and no net moment, has a gap of 0.22 eV."]}, "run_times": {"this_property": ["r²SCAN+rVV10 single point (6 atoms, 768 k-points, spin-polarised): 22 s on 4 vCPUs (AMD EPYC).", "r²SCAN+rVV10 single point, 15 runs (spin-polarised): from 13 s (6 atoms, 2,400 k-points) to 6.0 min (12 atoms, 1,200 k-points) on 16 vCPUs, summing to 23 min.", "phonopy, phonon spectrum and thermal properties from given force constants (6 atoms): 2 s on 4 vCPUs (AMD EPYC).", "phonopy, phonon density of states from given force constants (6 atoms): 1 s on 4 vCPUs (AMD EPYC).", "phonopy, phonon dispersion from given force constants (6 atoms): 2 s on 4 vCPUs (AMD EPYC).", "Together these used 6.3 vCPU-hours."]}}